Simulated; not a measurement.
{"series": "Capture at the levels of N_O–N_O in α-Al₂O₃", "what_changes": "the charge", "about": "These values are gathered from the members' own records, and the series may have further members that aren't given here. A pair of members is compared in the methods that have both. The methods disagree on it if two put it in opposite orders, each by more than any stated margin, and it's otherwise too close to tell if one is within that margin. Signs are counted likewise. A percentage is null where the mean size is within the margin. Agreement between methods doesn't show that they're right.", "quantities": [{"quantity": "the level above the valence band, in eV", "methods_and_checks": ["DFT, in supercells of 120 to 224 sites, with the screened hybrid HSE06, r²SCAN with 1/ε∞ of exact exchange (DD-r²SCAN), the middle-range hybrid HISS and plain r²SCAN. Each has its own band edges and its own curves, along the line between the two charges' minima. A small v is a vacancy. HSE06's levels passed their lab check, missing 55 measured ones, mostly in Si, Ge and GaN, by 0.13 eV on average (10% of the gap), while HISS's and r²SCAN's failed it. HSE06's differences within a host missed by 0.14 eV, nearly their own mean size, its only three in oxides were about 0.4 eV too shallow, and no gate oxide or silicon nitride was checked."], "members": [{"member": "(+3/+2)", "note": "Its own record has further notes. In N_O–N_O(+3), N has left its site. The search for starts, in HSE06 or r²SCAN, met a state well under its own lowest N_O–N_O(+3), at this charge or another, in which the host had rearranged further or another defect had formed. That state wasn't taken as a start.", "HSE06": 0.96, "DD-r²SCAN": 1.86, "HISS": 1.5, "r²SCAN": 0.15}, {"member": "(+2/+1)", "HSE06": 2.11, "DD-r²SCAN": 3.21, "HISS": 2.73, "r²SCAN": 1.33}, {"member": "(+1/0)", "note": "Its own record has further notes.", "HSE06": 2.34, "DD-r²SCAN": 3.42, "HISS": 2.98, "r²SCAN": 1.53}, {"member": "(0/-1)", "note": "Its own record has further notes.", "HSE06": 3.59, "DD-r²SCAN": 4.48, "HISS": 4.2, "r²SCAN": 2.58}], "agreement": {"margin": 0.03, "all methods": {"on_each_member's_sign": {"agree": 4, "disagree": 0}, "on_each_pair's_order": {"agree": 6, "disagree": 0}}, "DD-r²SCAN against HSE06": {"on_each_member's_sign": {"agree": 4, "disagree": 0}, "on_each_pair's_order": {"agree": 6, "disagree": 0}, "mean_difference": 0.993, "mean_absolute_difference_as_percent_of_the_mean_size": 44.1, "mean_absolute_difference_in_changes_between_members_as_percent_of_their_mean_size": 10.0}, "HISS against HSE06": {"on_each_member's_sign": {"agree": 4, "disagree": 0}, "on_each_pair's_order": {"agree": 6, "disagree": 0}, "mean_difference": 0.603, "mean_absolute_difference_as_percent_of_the_mean_size": 26.8, "mean_absolute_difference_in_changes_between_members_as_percent_of_their_mean_size": 3.8}, "r²SCAN against HSE06": {"on_each_member's_sign": {"agree": 4, "disagree": 0}, "on_each_pair's_order": {"agree": 6, "disagree": 0}, "mean_difference": -0.852, "mean_absolute_difference_as_percent_of_the_mean_size": 37.9, "mean_absolute_difference_in_changes_between_members_as_percent_of_their_mean_size": 8.5}}}, {"quantity": "the mean of the two charges' relaxation energies, in eV", "methods_and_checks": ["DFT, in supercells of 120 to 224 sites, with the screened hybrid HSE06, r²SCAN with 1/ε∞ of exact exchange (DD-r²SCAN), the middle-range hybrid HISS and plain r²SCAN. Each has its own band edges and its own curves, along the line between the two charges' minima. A small v is a vacancy. These missed their lab check: 20 in HSE06, mostly in GaN, were too large by 0.17 eV on average (53% of their mean), as an offset and not a factor, though changes within a host were good to 28%."], "members": [{"member": "(+3/+2)", "note": "Its own record has further notes. In N_O–N_O(+3), N has left its site. r²SCAN's rests on an extended curve.", "HSE06": 1.65, "DD-r²SCAN": 1.84, "HISS": 1.85, "r²SCAN": 1.42}, {"member": "(+2/+1)", "HSE06": 1.63, "DD-r²SCAN": 1.78, "HISS": 1.77, "r²SCAN": 1.54}, {"member": "(+1/0)", "note": "Its own record has further notes.", "HSE06": 1.73, "DD-r²SCAN": 1.88, "HISS": 1.87, "r²SCAN": 1.63}, {"member": "(0/-1)", "note": "Its own record has further notes.", "HSE06": 3.46, "DD-r²SCAN": 3.81, "HISS": 3.98, "r²SCAN": 3.06}], "agreement": {"margin": 0.03, "all methods": {"on_each_member's_sign": {"agree": 4, "disagree": 0}, "on_each_pair's_order": {"agree": 4}}, "DD-r²SCAN against HSE06": {"on_each_member's_sign": {"agree": 4, "disagree": 0}, "on_each_pair's_order": {"agree": 5, "disagree": 0}, "mean_difference": 0.21, "mean_absolute_difference_as_percent_of_the_mean_size": 9.9, "mean_absolute_difference_in_changes_between_members_as_percent_of_their_mean_size": 11.5}, "HISS against HSE06": {"on_each_member's_sign": {"agree": 4, "disagree": 0}, "on_each_pair's_order": {"agree": 4, "disagree": 0}, "mean_difference": 0.25, "mean_absolute_difference_as_percent_of_the_mean_size": 11.8, "mean_absolute_difference_in_changes_between_members_as_percent_of_their_mean_size": 21.5}, "r²SCAN against HSE06": {"on_each_member's_sign": {"agree": 4, "disagree": 0}, "on_each_pair's_order": {"agree": 5, "disagree": 0}, "mean_difference": -0.205, "mean_absolute_difference_as_percent_of_the_mean_size": 9.7, "mean_absolute_difference_in_changes_between_members_as_percent_of_their_mean_size": 19.0}}}, {"quantity": "the classical barrier to capturing a hole, in eV, where the level is in the gap and the curves give one under 2.5", "methods_and_checks": ["DFT, in supercells of 120 to 224 sites, with the screened hybrid HSE06, r²SCAN with 1/ε∞ of exact exchange (DD-r²SCAN), the middle-range hybrid HISS and plain r²SCAN. Each has its own band edges and its own curves, along the line between the two charges' minima. A small v is a vacancy. These missed their lab check: half of 16 in HSE06 were 0.12 to 2.3 eV where the measured activation energy is under 0.09, so a high one doesn't show that the real capture is slow."], "members": [{"member": "(+3/+2)", "note": "Its own record has further notes. In N_O–N_O(+3), N has left its site.", "HSE06": 0.06, "DD-r²SCAN": 0.0, "HISS": 0.01}, {"member": "(+2/+1)", "HSE06": 0.04, "r²SCAN": 0.0}, {"member": "(+1/0)", "note": "Its own record has further notes. HSE06's, DD-r²SCAN's and HISS's rest on an extended curve.", "HSE06": 0.06, "r²SCAN": 0.0}, {"member": "(0/-1)", "note": "Its own record has further notes."}]}]}